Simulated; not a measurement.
{"formula": "C4H6FKN2O6S", "space_group": "P-1", "property": "spin–orbit splittings at the band edges", "method": {"name": "r²SCAN with spin–orbit coupling", "program": "dft", "known_error": "In our tests on 11 semiconductors with no atom heavier than tellurium, r²SCAN's split-off energies were typically 5% under the measured ones (in Carrier and Wei, arXiv:cond-mat/0403409), while its gaps are usually too narrow, and its spin splittings have had only one test against measurement (Sakano et al., arXiv:1205.3005)."}, "notes": ["The bands, and so the gap, were made self-consistent with spin–orbit coupling, with no atom moved.", "The crystal has an inversion, which with time reversal keeps every level twofold, so no band's spins are split.", "Coordinates of k are in the reciprocal axes of the conventional cell.", "The remaining notes are on the crystal's structure and ground state.", "The gap in r²SCAN+rVV10 is typically 20 to 30% too narrow, by our tests."], "structure": {"cell": {"a": 6.538, "b": 8.307, "c": 8.831, "alpha": 70.78, "beta": 74.01, "gamma": 71.89}, "sites": [["K", "2i", 0.1731, 0.152, 0.4166], ["C", "2i", 0.3077, 0.2964, 0.903], ["C", "2i", 0.3754, 0.7169, 0.3336], ["C", "2i", 0.4779, 0.5452, 0.7688], ["C", "2i", 0.4817, 0.8176, 0.1688], ["O", "2i", 0.0485, 0.4835, 0.1934], ["O", "2i", 0.034, 0.7963, 0.116], ["O", "2i", 0.0709, 0.9323, 0.7344], ["O", "2i", 0.1856, 0.3344, 0.6261], ["O", "2i", 0.272, 0.7861, 0.4427], ["O", "2i", 0.4846, 0.6966, 0.7514], ["N", "2i", 0.3552, 0.4552, 0.8985], ["N", "2i", 0.3968, 0.5447, 0.3469], ["H", "2i", 0.0427, 0.0096, 0.8038], ["H", "2i", 0.2082, 0.848, 0.7556], ["H", "2i", 0.2452, 0.231, 1.029], ["H", "2i", 0.2571, 0.5182, 0.9835], ["H", "2i", 0.313, 0.4743, 0.4512], ["H", "2i", 0.365, 0.8585, 0.0871], ["S", "2i", 0.0824, 0.3416, 0.7947], ["F", "2i", 0.4832, 0.0337, 0.8145]], "relaxed_in": "r²SCAN+rVV10", "starting_structure": "a measured one from the Crystallography Open Database"}, "values": {"r²SCAN_gap_without_the_coupling_eV": 4.58, "r²SCAN_gap_with_the_coupling_eV": 4.58, "valence_top_at": "near k = (−0.17, 0.42, 0.25)", "conduction_bottom_at": "near k = (0.17, 0.25, −0.25)", "valence_spin_splitting_meV": 0, "valence_spin_splitting_coefficient_α_eV_Å": 0, "conduction_spin_splitting_meV": 0, "conduction_spin_splitting_coefficient_α_eV_Å": 0}, "ground_state": {"method": "r²SCAN+rVV10", "program": "dft", "energy_above_hull_meV_per_atom": 135, "magnetic_order": "none"}, "notes_on_the_results": {"notes": ["Without the coupling, neither edge is a threefold level that lies clear of the other bands, so no split-off energy is given.", "The remaining notes are on the crystal's structure and ground state.", "Its volume ends 5% smaller than in the measured structure from which it began. The calculation leaves out thermal and zero-point expansion."]}, "run_times": {"this_property": ["r²SCAN single point, 2 runs (42 atoms): 8 s (24 k-points) and 18 s (100 k-points) on 16 vCPUs (AMD EPYC).", "r²SCAN single point with band energies, 3 runs (42 atoms, 24 k-points): from 9 s (bands at 15 k-points) to 26 s (bands at 131 k-points) on 16 vCPUs (AMD EPYC), summing to 55 s.", "r²SCAN+SOC single point with band energies (42 atoms, 24 k-points, with a search for the band edges over many further k-points): 34 s on 16 vCPUs (AMD EPYC).", "Together these used 31 vCPU-minutes."]}}